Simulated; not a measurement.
{"step": "Si2Cl6* → SiCl2SiCl3* + Cl*", "covered_by": "O*, 12 in the cell, or 9.7 a nm²", "face": "tetragonal MoSi₂(112)", "about": "Part of a network of reactions for the thermal atomic layer deposition of MoSi2 on itself. The slab was cut from the crystal at rev-vdW-DF2's lattice (a = 3.215, c = 7.867 Å), and is 8.3 Å thick, with its lowest 57% of atoms held and Si outermost. In rev-vdW-DF2 it had the lowest surface energy of 19 endings of 9 low-index faces that aren't polar, each in its smallest cell, at chemical potentials midway between those of the film's equilibria with its two neighbouring solids. In rev-vdW-DF2's tests of this slab with Cl, CO and an adatom, a finer k-mesh than the energies' moved an energy of adsorption by up to 0.02 eV (1.8%), a wider cell (where the site was the same) by 0.03 eV (2.3%), and more held layers by 0.09 eV (7.4%), where the percentages are of those energies' mean size. Its outer atoms shift off their symmetric places, in patterns that lie within 0.02 eV a cell of one another. The film is taken to be this form of the crystal, though it may grow in another, or be amorphous.", "method": "Plane-wave PAW DFT in our DFT code. rev-vdW-DF2 made the structures and vibrations, from starts that learned potentials proposed, and r²SCAN+rVV10, optB88-vdW and RPBE are single points on those structures. optB88-vdW is close kin to rev-vdW-DF2, so their agreement shows little. RPBE has no dispersion, so it binds large fragments too weakly, to the slab and to each other. A star marks what is adsorbed. Energies are electronic, with no zero-point energy unless they say so. PET-MAD ran with D3 dispersion. The slab is Mo24Si60, with its lowest 48 atoms held, in a cell of 1.24 nm² by 27.5 Å, with a dipole correction. Its k-mesh is 2×2 shifted for structures and 3×3 for energies, which are extrapolated from a Gaussian smearing of 0.2 eV. Each energy had a search for lower electronic states. rev-vdW-DF2's also tested for a magnet, and the other methods have spin only where it found one. In a bond or a structure the slab's atoms are marked (s) and the layer's (l), and z is from the slab's highest atom under the layer alone. Atoms count as bonded within 1.22 times the sum of their covalent radii plus 0.1 Å, and hollows of different stacking aren't told apart. Wavenumbers are with the slab held still, so by the reduced mass the stretch of a bond to one of its atoms is too low, by up to about half where that atom is much the lighter. The layer is held still too, so the stretch of a heavy atom's bond to one of its light atoms can be several times too low. The layer's copies are spectators, and whatever the equation names is added to them. Every structure has that same count, which stay whole on the slab but are arranged anew, and its energy is taken against the layer alone, as its own search arranged it, which needn't be the lowest way. What is added can squeeze the spectators into the rest of a small cell, which can cost more than on a wide face at this coverage. Only a metal atom that is added, bare or in a complex, may bond to spectators, and not if one of its ligands is their like. Any other bond to one counts as another species, and so as another step. Whether such a layer would form, or last at a process's temperature, isn't tested here. Each reactant and product is at its lowest found, in a cell of its own with the whole layer. But Si2Cl6* was sought by landing the free molecule, so a lower form may lie behind a barrier. A path may pass through such a form, and the values still count from the given one.", "the_layer_alone_in_rev-vdW-DF2": {"copies_by_their_bonds": {"O to 2 Si": 7, "O to 1 Mo and 2 Si": 5}, "it_rebuilds_the_face": "It moves atoms of the slab by up to about 1.4 Å."}, "search": "The learned potential PET-MAD began 18 scans and 40 guesses with the bonds half made, tried tops in 112 further arrangements of the spectators, and refined the lowest. DFT tried 3 of its lowest paths, and a lower one may exist. Moves between sites, of the spectators too, are taken to be faster than the step.", "known_errors": ["Against 15 barriers of small molecules on Ru, Rh, Ir and NiAl, derived from measurements (three are those of functionals that match molecular beams, one of them RPBE), the mean absolute error was 0.41 eV (46% of the mean size) in rev-vdW-DF2, 0.50 (55%) in r²SCAN+rVV10, 0.35 (39%) in optB88-vdW and 0.16 (18%) in RPBE. On average rev-vdW-DF2 put the 7 from the gas 0.56 eV (77%) too low, the 5 splittings on the surface 0.29 eV (31%) too low and the 3 recombinations 0.28 eV (22%) too high. In rev-vdW-DF2, 29 differences between them of over 0.2 eV (0.87 on average) were 58% off, and 86% had the right sign. So rev-vdW-DF2 missed our pass mark (0.2 eV and 25%, with differences under 50% off and 85% right in sign). RPBE met it. Trends between faces are barely tested. No measured case had a halogen, a precursor or a large ligand, or was on Mo or a silicide.", "That check is of clean faces. Among spectators only two values were checked, water's binding among O on Ru and CO's barrier to burning among O on Rh (with 0.44 of a layer, against the measured 0.5), and the mean absolute error was 0.18 eV (20% of the mean size) in rev-vdW-DF2, 0.33 (37%) in r²SCAN+rVV10, 0.18 (21%) in optB88-vdW and 0.27 (30%) in RPBE. These are too few for a pass.", "A lower arrangement may exist. A fragment that is no step's reactant has seldom had such a start.", "Of 161 random states and tops on covered faces, a search twice as long from another seed found one lower by over 0.1 eV for 29 (18%), by 1.12 eV at most, and only a higher one for 25. It found one for 1 of the 2 that had none.", "In 14 random cases with no spin in the narrower cells, VASP's r²SCAN+rVV10 gave the saddles' heights over their two ends within 0.008 eV of this program's on average (1.0% of their mean size), and 0.04 eV at worst."], "outcome": "The top is a saddle that was converged on DFT's forces, with a negative curvature along its mode. DFT relaxations from its two sides gave the structures before and after it. Those could stop at 0.05 eV/Å, so either may be a shelf and no true minimum.", "top_above_the_reactants_eV": {"covered": {"rev-vdW-DF2": 1.09, "r²SCAN+rVV10": 1.22, "optB88-vdW": 1.0, "RPBE": 1.1, "range": "0.22 eV, 20% of their mean size (0.22 eV without RPBE)"}, "clean": {"rev-vdW-DF2": 0.31, "r²SCAN+rVV10": 0.45, "optB88-vdW": 0.3, "RPBE": 0.79}}, "top_above_the_free_molecule_eV": {"covered": {"rev-vdW-DF2": 0.42, "r²SCAN+rVV10": 0.5, "optB88-vdW": 0.11, "RPBE": 1.53, "range": "1.42 eV, 222% of their mean size (0.39 eV without RPBE)", "signs": "agree"}, "clean": {"rev-vdW-DF2": -0.27, "r²SCAN+rVV10": -0.15, "optB88-vdW": -0.43, "RPBE": 1.16}}, "top_above_the_products_eV": {"covered": {"rev-vdW-DF2": 2.26, "r²SCAN+rVV10": 2.41, "optB88-vdW": 2.24, "RPBE": 2.0, "range": "0.41 eV, 18% of their mean size (0.17 eV without RPBE)"}, "clean": {"rev-vdW-DF2": 1.83, "r²SCAN+rVV10": 2.07, "optB88-vdW": 1.83, "RPBE": 2.17}}, "reaction_energy_eV": {"covered": {"r²SCAN+rVV10": -1.19, "optB88-vdW": -1.24, "RPBE": -0.9, "signs": "agree"}, "clean": {"rev-vdW-DF2": -1.52, "r²SCAN+rVV10": -1.62, "optB88-vdW": -1.53, "RPBE": -1.38}}, "rates": {"about": "By transition-state theory, at kT/h over the highest in free energy of the top and the two sides, with no tunnelling, diffusion or count of equivalent paths. Where two fragments meet, a constant is per site, and is to be multiplied by both coverages. The adsorbate's atoms vibrate harmonically on a rigid slab, with imaginary modes and those under 50 cm⁻¹ raised to that, which understates the entropy of what is loosely bound. They leave out the layer's own vibrations and the entropy of its arrangements.", "°C": [200, 300, 400], "forward": {"rev-vdW-DF2_zero_point_change_to_the_top_eV": -0.04, "rev-vdW-DF2_prefactor_over_the_top_at_300_°C_per_s": "8.4e+12", "log10_rate_constant_per_s": {"rev-vdW-DF2": [1.7, 3.7, 5.1], "r²SCAN+rVV10": [0.3, 2.6, 4.2], "optB88-vdW": [2.7, 4.5, 5.8], "RPBE": [1.5, 3.6, 5.0], "range": [2.4, 1.9, 1.6], "range_without_RPBE": [2.4, 1.9, 1.6]}}, "backward": {"rev-vdW-DF2_zero_point_change_to_the_top_eV": -0.03, "rev-vdW-DF2_prefactor_over_the_top_at_300_°C_per_s": "1.3e+13", "log10_rate_constant_per_s": {"rev-vdW-DF2": [-10.7, -6.5, -3.6], "r²SCAN+rVV10": [-12.3, -7.8, -4.7], "optB88-vdW": [-10.5, -6.3, -3.4], "RPBE": [-7.9, -4.2, -1.6], "range": [4.4, 3.6, 3.1], "range_without_RPBE": [1.8, 1.5, 1.3]}}, "from_the_gas": {"about": "Of an ideal gas that is trapped at every collision, and then either leaves or takes this step, on 15 sites a nm². It assumes a free way to where the path begins, which may be a ready hole in the layer, so the real chance may be orders of magnitude lower.", "collisions_per_site_and_s_at_10_Pa": [4900.0, 4500.0, 4100.0], "log10_chance_per_collision_if_the_way_in_is_free": {"rev-vdW-DF2": [-8.9, -8.0, -7.3], "r²SCAN+rVV10": [-9.8, -8.7, -7.9], "optB88-vdW": [-5.6, -5.2, -4.9], "RPBE": [-20.8, -17.8, -15.6], "range": [15.2, 12.6, 10.7], "range_without_RPBE": [4.2, 3.5, 3.0]}}}, "in_rev-vdW-DF2": {"apart": {"Si2Cl6*": "no bond to the slab", "Cl*": "Cl to 1 Si", "SiCl2SiCl3*": "Si to 1 Si"}, "along_the_path": {"before": {"eV_against_the_top_on_the_structures_mesh": -1.05, "parting_Si2–Cl3_Å": 2.06, "bonded": "no bond to the slab"}, "top": {"eV_against_the_top_on_the_structures_mesh": 0.0, "parting_Si2–Cl3_Å": 2.84, "bonded": "Cl to 1 Si"}, "after": {"eV_against_the_top_on_the_structures_mesh": -0.05, "parting_Si2–Cl3_Å": 3.35, "bonded": "Cl to 1 Si"}}, "at_the_top": {"bonds_to_the_slab_Å": {"Cl3–Si(s)": [2.16]}, "own_bonds_Å": {"Cl1–Si2": 2.06, "Si2–Cl4": 2.05, "Si2–Si5": 2.39, "Si5–Cl6": 2.06, "Si5–Cl7": 2.06, "Si5–Cl8": 2.05}, "bader_charge_e": -0.53, "bader_charges_e": {"Cl1": -0.7, "Si2": 1.6, "Cl3": -0.7, "Cl4": -0.69, "Si5": 2.1, "Cl6": -0.71, "Cl7": -0.72, "Cl8": -0.71}, "work_function_eV": {"the_layer_alone": 5.49, "with_it": 5.25}, "moment_of_the_cell_μB": 0.74, "wavenumbers_cm-1": "41i 13 18 28 30 34 38 70 79 89 94 114 118 161 182 185 208 221 314 451 532 542 560 573", "to_the_nearest_spectators_Å": ["Cl3–O(l) 3.02", "Cl3–O(l) 3.03", "Cl4–O(l) 3.41"], "structure_Å": "Cl1 0.00 0.00 5.74; Si2 0.50 0.19 3.74; Cl3 -0.11 -1.80 1.81; Cl4 -0.36 1.87 2.95; Si5 2.88 0.26 3.54; Cl6 3.47 1.85 2.36; Cl7 3.53 -1.46 2.63; Cl8 3.78 0.42 5.37; Si(s) -0.49 -2.23 -0.27; O(l) -2.24 -2.09 -0.32; O(l) -0.65 -3.96 -0.24; O(l) -0.55 2.82 -0.32"}}, "notes": ["On the clean face, the saddle's mode hardly changes the reacting Cl–Si distance, so it's mainly another motion, such as a turn, a slide or an approach to the slab.", "The two faces' tops are bound in unlike ways, so their difference includes a change of path.", "In RPBE the reactant lies above the free molecule at this structure, so barriers and rates from that state mean little there."], "doubts": ["Some of these results are doubtful; see the notes after them."], "notes_on_the_results": {"doubts": ["Si2Cl6*, with the layer, moves an atom of the slab by about 1.57 Å, so it doesn't simply lie on the face as that was cut.", "Cl*, with the layer, moves an atom of the slab by about 1.58 Å, so it doesn't simply lie on the face as that was cut.", "SiCl2SiCl3*, with the layer, moves an atom of the slab by about 1.4 Å, so it doesn't simply lie on the face as that was cut.", "The top, with the layer, moves an atom of the slab by about 1.58 Å, so it doesn't simply lie on the face as that was cut.", "The top is taken against the reactant's rearranged layer too.", "In rev-vdW-DF2 the minimum just after the top is shallow, and lies about 2.21 eV above the products' own states. The way on from there wasn't followed, so the barrier may be too low.", "Past the top one product has yet to bond to the surface. DFT didn't follow the rest of the way, so the barrier may be too low."]}, "run_times": ["a search for a fragment's layers with the learned potential PET-MAD (105 atoms): 2,355 s on 16 vCPUs (AMD EPYC).", "anneals by molecular dynamics, and relaxations with a learned potential, and not DFT (96 atoms): 100 s on one shared H100.", "relaxations with a learned potential, and not DFT (96 atoms): 1 s on one shared H100.", "rev-vdW-DF2 relaxation of a slab in our DFT code, 5 runs (96 atoms): 58 to 178 s each on 16 vCPUs (AMD EPYC, Intel Xeon).", "rev-vdW-DF2 single point on a slab in our DFT code, with a search for lower electronic states, 6 runs (96 to 104 atoms): 21 to 754 s each on 16 vCPUs (AMD EPYC, Intel Xeon).", "a search for a fragment's poses with the learned potential PET-MAD (92 atoms): 610 s on 16 vCPUs (AMD EPYC).", "a search for a step's saddles with the learned potential PET-MAD, 2 runs (92 to 104 atoms): 1,423 to 3,048 s each on 16 vCPUs (AMD EPYC, Intel Xeon).", "a search for a fragment's poses among spectators with the learned potential PET-MAD (104 atoms): 536 s on 16 vCPUs (AMD EPYC).", "rev-vdW-DF2 search for a saddle and its ends in our DFT code, with the learned potential PET-MAD choosing the steps, 2 runs (104 atoms): 3,848 to 4,711 s each on 16 vCPUs (Intel Xeon).", "r²SCAN+rVV10 single point on a slab in our DFT code, with a search for lower electronic states, 2 runs (96 atoms): 169 to 184 s each on 16 vCPUs (AMD EPYC).", "optB88-vdW single point on a slab in our DFT code, with a search for lower electronic states, 2 runs (96 atoms): 58 to 76 s each on 16 vCPUs (Intel Xeon).", "RPBE single point on a slab in our DFT code, with a search for lower electronic states, 2 runs (96 atoms): 94 to 133 s each on 16 vCPUs (Intel Xeon).", "r²SCAN+rVV10 single point on a slab in our DFT code, with a search for lower electronic states, 2 runs (104 atoms): 568 to 721 s each on 32 vCPUs (Intel Xeon).", "optB88-vdW single point on a slab in our DFT code, with a search for lower electronic states, 2 runs (104 atoms): 231 to 276 s each on 32 vCPUs (Intel Xeon).", "RPBE single point on a slab in our DFT code, with a search for lower electronic states, 2 runs (104 atoms): 179 s each on 32 vCPUs (AMD EPYC, Intel Xeon).", "rev-vdW-DF2 force constants of an adsorbate by finite differences in our DFT code, 4 runs (104 atoms): 446 to 949 s each on 16 vCPUs (AMD EPYC, Intel Xeon).", "rev-vdW-DF2 single point on a slab in our DFT code, with a search for lower electronic states (104 atoms): 591 s on 32 vCPUs (Intel Xeon)."]}